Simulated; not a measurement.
{"formula": "Ni12Pt3Al", "space_group": "P4/mmm", "property": "relaxed structure and formation energy", "method": {"name": "r²SCAN", "program": "dft", "known_error": "On magnetic metals in our tests, it missed measured formation enthalpies by 0.08 eV per atom and volumes by 2% on average. Its competing phases and elements may have used any of our builds. Put on one zero, their energies agreed within 0.13 meV per atom in nine of ten, but about one magnetic run in fifty ended in another state."}, "notes": ["A learned potential took the relaxation's first steps, and DFT finished it. No distortion of lower symmetry was looked for, except any that an order of spins or orbitals brings, so the crystal may be unstable against one.", "The values with spin–orbit coupling rest on a further run, with no atom moved and the spins started along c. All the others leave it out.", "The hull is built from a list of measured and predicted phases of these elements, in the same method. Most of those were relaxed by a learned potential and then loosely by DFT, which in a few left the potential's cell as it was.", "In our tests the cohesive energies of 22 transition metals missed by 0.4 eV per atom on average, and a compound carries its elements' errors in proportion.", "The states at the Fermi level are averaged over about 0.1 eV.", "A label such as Ni1 counts that element's sites, in the structure's order.", "The formation energy is relative to ferromagnetic fcc Ni, fcc Pt and fcc Al.", "Our list of phases has no other structure of this formula, so none was compared.", "The relaxed crystal is itself among the listed phases, one from the Materials Project.", "r²SCAN can give a metal moments that are too large, or that the real one lacks, and can choose the wrong order."], "structure": {"cell": {"a": 3.606, "c": 14.347}, "sites": [["Ni", "1a", 0, 0, 0], ["Ni", "1b", 0, 0, 0.5], ["Ni", "2g", 0, 0, 0.2547], ["Ni", "4i", 0, 0.5, 0.1272], ["Ni", "4i", 0, 0.5, 0.3804], ["Pt", "1c", 0.5, 0.5, 0], ["Pt", "2h", 0.5, 0.5, 0.2527], ["Al", "1d", 0.5, 0.5, 0.5]], "relaxed_in": "r²SCAN", "before_relaxation": {"source": "a calculated one from the Materials Project", "space_group": "P4/mmm", "cell": {"a": 3.622, "c": 14.509}, "sites": [["Ni", "1a", 0, 0, 0], ["Ni", "1b", 0, 0, 0.5], ["Ni", "2g", 0, 0, 0.2512], ["Ni", "4i", 0, 0.5, 0.1248], ["Ni", "4i", 0, 0.5, 0.3781], ["Pt", "1c", 0.5, 0.5, 0], ["Pt", "2h", 0.5, 0.5, 0.2503], ["Al", "1d", 0.5, 0.5, 0.5]]}}, "values": {"formation_energy_eV_per_atom": -0.161, "energy_above_hull_meV_per_atom": 39, "cohesive_energy_eV_per_atom": 4.94, "band_gap_eV": 0.0, "states_at_fermi_level_per_eV_per_atom": 1.12, "unenhanced_sommerfeld_coefficient_mJ_per_K2_per_mol_of_atoms": 2.65, "density_g_per_cm3": 11.72, "volume_Å3_per_atom": 11.66, "magnetic_order": "ferromagnetic", "kind_of_order_is_decided_in_this_method": true, "net_moment_μB_per_formula_unit": 9.08, "formation_energy_with_spin_orbit_eV_per_atom": -0.16, "band_gap_with_spin_orbit_eV": 0.0, "states_at_fermi_level_with_spin_orbit_per_eV_per_atom": 1.13, "dimensions_of_bonding": 3, "is_polar": false, "nearest_neighbours_Å": {"Ni–Al": 2.49, "Ni–Ni": 2.49, "Ni–Pt": 2.55}, "neighbours": {"Ni1, Ni3 and Ni4": "4 Pt at 2.55 to 2.57 Å and 8 Ni at 2.55 to 2.57 Å [cuboctahedron]", "Ni2": "8 Ni at 2.49 Å and 4 Al at 2.55 Å [cuboctahedron]", "Ni5": "8 Ni (2 at 2.49 and 6 at 2.55 Å), 2 Al at 2.49 Å and 2 Pt at 2.57 Å [cuboctahedron]", "Pt1 and Pt2": "12 Ni at 2.55 to 2.57 Å [cuboctahedron]", "Al": "12 Ni (8 at 2.49 and 4 at 2.55 Å) [cuboctahedron]"}, "shortest_distances_of_other_pairs_Å": {"Pt–Al": 3.55, "Pt–Pt": 3.61, "Al–Al": 3.61}, "lowest_mixture_of_other_formulas": [{"formula": "Ni", "share_of_atoms": 0.5}, {"formula": "Ni3Pt", "space_group": "Pm-3m", "share_of_atoms": 0.25, "formation_energy_eV_per_atom": -0.09, "structure_is_from": "the Materials Project"}, {"formula": "Pt2NiAl", "space_group": "P4/mmm", "share_of_atoms": 0.25, "formation_energy_eV_per_atom": -0.711, "structure_is_from": "Alexandria"}], "energy_above_that_mixture_meV_per_atom": 39}, "run_times": {"relaxation_and_ground_state": ["The learned potential PET-OMat, first guess at the structure, which DFT may not use (16 atoms): 10 s on 4 vCPUs (AMD EPYC).", "r²SCAN single point, 2 runs (16 atoms, spin-polarised): 9 s (50 k-points) and 2.2 min (1,296 k-points) on 4 vCPUs.", "r²SCAN single point (16 atoms, 1,176 k-points, spin-polarised): 4 s on one H100 GPU.", "r²SCAN relaxation (16 atoms, 200 k-points, spin-polarised, 5 steps): 19 s on 16 vCPUs (Intel Xeon 6975P-C).", "r²SCAN relaxation, 2 runs (16 atoms, spin-polarised, 4 steps): 5 s (1,176 k-points) and 5 s (1,296 k-points) on one H100 GPU.", "r²SCAN single point, 13 runs (16 atoms, 196 k-points, light settings): from 25 s to 3.3 min (spin-polarised) on 4 vCPUs (Intel Xeon), summing to 18 min.", "r²SCAN single point, 2 runs (32 atoms, spin-polarised): 25 s (98 k-points, light settings) and 61 s (648 k-points) on 16 vCPUs (AMD EPYC).", "r²SCAN relaxation, 2 runs: 8 s (16 atoms, 200 k-points, 6 steps) and 61 s (32 atoms, 100 k-points, spin-polarised, 4 steps) on 16 vCPUs.", "r²SCAN single point with band energies (16 atoms, 1,296 k-points, bands at 141 k-points, spin-polarised): 10 min on 4 vCPUs (AMD EPYC 7R43).", "r²SCAN single point with density of states (16 atoms, 98 k-points, 784-point k-mesh for the density of states, spin-polarised): 69 s on 4 vCPUs (Intel Xeon Platinum 8488C).", "r²SCAN+SOC single point with density of states (16 atoms, 98 k-points, 784-point k-mesh for the density of states): 4.0 min on 16 vCPUs (AMD EPYC).", "Together these used 3.9 vCPU-hours and 15 s of an H100."]}}